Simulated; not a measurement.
{"formula": "SrCo2Si2", "space_group": "Cmcm", "property": "plasma frequency and Fermi velocity", "method": {"name": "r²SCAN", "program": "The DFT code and BoltzTraP2 26.3.1", "known_error": "In our tests on 28 metals, its plasma frequencies missed the measured ones by 13% in the median and were mostly too high, most of all in the magnets Fe and FeSn, at 1.7 and 2.6 times the measured."}, "notes": ["BoltzTraP2 interpolated the bands from 3610 irreducible k-points. The sums over the Fermi surface are at 300 K, without spin–orbit coupling. The plasma frequency is Drude's, unscreened. All electrons are taken to have one mean free path λ, which isn't calculated. Correlations that make electrons heavier are left out.", "These are the figures of the magnetic order that is given, and can change much with that order.", "The remaining notes are on the crystal's structure and ground state.", "r²SCAN puts the magnetic metals Cr, Fe and Co too low in energy beside many of their compounds, so one that has been made can seem unstable, most of all where that element is among its competing phases."], "caution": "Some of these results are doubtful; see the notes after them.", "values": {"plasma_frequency_eV": 0.48, "rms_fermi_velocity_1e5_m_per_s": 1.73, "resistivity_times_mean_free_path_1e-16_ohm_m2": 412, "lowest_plasma_frequency_eV": 0.39, "highest_plasma_frequency_eV": 0.58, "resistivity_times_mean_free_path_along_best_axis_1e-16_ohm_m2": 265, "resistivity_times_mean_free_path_along_worst_axis_1e-16_ohm_m2": 595}, "structure": {"cell": {"a": 6.564, "b": 5.33, "c": 10.484}, "sites": [["Sr", "4c", 0, 0.2086, 0.25], ["Co", "8e", 0.2124, 0, 0], ["Si", "8f", 0, 0.3033, 0.5578]], "relaxed_in": "r²SCAN", "starting_structure": "a calculated one from the Alexandria database"}, "ground_state": {"method": "r²SCAN", "program": "dft", "energy_above_hull_meV_per_atom": 75, "magnetic_order": "antiferromagnetic"}, "notes_on_the_results": {"notes": ["The plasma frequency is 0.58 eV along a, 0.44 along c and 0.39 along b, with a root mean square of 0.48. On their own k-mesh, these sums have 0.053 states per eV and atom at the Fermi level.", "The resistivity times λ is 265 × 10⁻¹⁶ Ω m² along a, 546 along c and 595 along b, with a harmonic mean of 412.", "In this method it has few carriers, whose number rests on a slight overlap of the bands, so these figures are only rough.", "The remaining notes are on the crystal's structure and ground state.", "The crystal lies 75 meV per atom above another structure of this formula, one from the Materials Project in space group I4/mmm.", "DFT often gives a metal weak moments that the real one lacks, so this one's may not be real."]}, "run_times": {"this_property": ["r²SCAN single point with band energies, 14 runs (10 atoms, 512 k-points, spin-polarised): from 38 s (bands at 100 k-points) to 1.8 min (bands at 722 k-points) on 16 vCPUs (Intel Xeon), summing to 18 min.", "BoltzTraP2, band interpolation and Boltzmann transport, 4 runs (10 atoms, 14 bands): from 3 s (100 irreducible k-points) to 17 s (1,352 irreducible k-points) on 4 vCPUs (AMD EPYC), summing to 31 s.", "BoltzTraP2, band interpolation and Boltzmann transport (10 atoms, 14 bands, 3,610 irreducible k-points): 41 s on 32 vCPUs (Intel Xeon).", "Together these used 5.2 vCPU-hours."]}}